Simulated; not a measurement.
{"formula": "NaBe2AsH2", "space_group": "P2_1/m", "property": "refractive index and optical absorption", "method": {"name": "r²SCAN by independent particles, moved to HSE06's gap, without excitons, local fields, phonons or spin–orbit coupling", "program": "dft", "known_error": "In our tests on 54 crystals with direct gaps over 1.2 eV, it missed the refractive index measured below the gap by 3% on average, while Abbe numbers were about a quarter too high, and absorption near the edge was often only half the measured."}, "notes": ["The onsets share the error of HSE06's gap. In our tests on 150 semiconductors to which it gave 1 to 4 eV, HSE06 missed the measured gap by 0.3 eV on average, and was up to about 1 eV too narrow in ionic ones.", "Coordinates of k are in the reciprocal axes of the conventional cell.", "The remaining notes are on the crystal's structure and ground state.", "The gap in r²SCAN is typically 20 to 30% too narrow, by our tests."], "caution": "Some of these results are doubtful; see the notes after them.", "structure": {"cell": {"a": 6.359, "b": 4.358, "c": 6.514, "beta": 114.48}, "sites": [["Na", "2e", 0.1986, 0.25, 0.4129], ["Be", "4f", 0.3449, 0.5007, 0.0588], ["As", "2e", 0.6835, 0.25, 0.2555], ["H", "2e", 0.173, 0.25, 0.0225], ["H", "2e", 0.6959, 0.25, 0.8048]], "relaxed_in": "r²SCAN", "starting_structure": "a calculated one from the Alexandria database"}, "values": {"refractive_index_at_long_wavelengths": 2.21, "electronic_permittivity": 4.89, "refractive_index_at_589_nm": 2.33, "refractive_index_at_589_nm_by_polarisation": {"at 19° from a": 2.21, "along b": 2.36, "at 43° from c": 2.41}, "birefringence_at_long_wavelengths": 0.162, "birefringence_at_589_nm": 0.203, "abbe_number": 15, "onset_of_direct_absorption_at_1_per_μm_eV": 3.68, "onset_above_band_gap_eV": 0.26, "onset_of_direct_absorption_at_10_per_μm_eV": 4.1, "direct_absorption_at_589_nm_per_μm": 0, "efficiency_of_an_ideal_solar_cell_0.5_μm_thick_by_direct_absorption_percent": 0.6}, "ground_state": {"method": "r²SCAN", "program": "dft", "energy_above_hull_meV_per_atom": 0, "magnetic_order": "none"}, "notes_on_the_results": {"notes": ["Every transition is moved up by 0.37 eV, which makes the least direct gap 3.62 eV, as in HSE06. The band gap in HSE06 is 3.42 eV, and without phonons nothing is absorbed between the two.", "The transition across r²SCAN's least direct gap, at the zone-boundary point k = (0, 0, 0.5), is forbidden or nearly so: its Kane energy 2|p|²/m is under 0.01 eV. The first transition at that point whose mean Kane energy is 1 eV or more lies 1.36 eV higher.", "Some polarisation reaches 1 per μm at 3.65 eV, and at 3.83 eV all of them do, a spread of 0.19 eV. The first polarisation lies at 8° from a and the last nearly perpendicular to the ab plane, 74° apart.", "Up to 11 eV, the mean ε₂, smoothed by 0.1 eV, has a peak of 11 at 5.7 eV.", "Spin–orbit coupling, which is left out, narrows the band gap by 0.07 eV, and may move the onsets by as much."]}, "run_times": {"this_property": ["HSE06 single point with band energies (12 atoms, 45 k-points, bands at 9 k-points): 14 s on 16 vCPUs (Intel Xeon).", "r²SCAN single point with independent-particle optics (12 atoms, 96 k-points, 24-point k-mesh for the optics, 66 bands, k·p interpolation between the k-points): 52 s on 4 vCPUs (Intel Xeon).", "r²SCAN single point with independent-particle optics (12 atoms, 96 k-points, 1 k-point for the optics, 20 empty bands): 13 s on 4 vCPUs (Intel Xeon).", "Together these used 8.1 vCPU-minutes."]}}